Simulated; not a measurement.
{"formula": "LiPdRhF6", "space_group": "P-31c", "property": "effective masses", "method": {"name": "r²SCAN without spin–orbit coupling or phonons, as the bare bands' conductivity masses, averaged over each edge's carriers at 300 K", "program": "The DFT code and BoltzTraP2 26.3.1"}, "notes": ["A carrier's mass is the harmonic mean over directions.", "The distance to the next band is the least at one k-point, among the states within 0.1 eV of the edge.", "The moments are held in their order, which a real crystal may have lost at 300 K. Another order, even of nearly the same energy, can halve or double a heavy mass.", "The remaining notes are on the crystal's structure and ground state.", "r²SCAN can choose the wrong magnetic order, or give one to a crystal that really has none."], "caution": "Some of these results are doubtful; see the notes after them.", "structure": {"cell": {"a": 5.126, "c": 9.314}, "sites": [["Li", "2c", "1/3", "2/3", 0.25], ["Pd", "2b", 0, 0, 0], ["Rh", "2d", "2/3", "1/3", 0.25], ["F", "12i", 0.0025, 0.3509, 0.6339]], "relaxed_in": "r²SCAN", "starting_structure": "a calculated one from the Alexandria database"}, "values": {"electron_mass_mₑ": 17, "electron_masses_by_direction_mₑ": {"in the ab plane": 14, "along c": 36}, "electron_density_of_states_mass_mₑ": 23, "effective_density_of_conduction_states_at_300_K_per_cm3": 2.8e+21, "conduction_bottom_at": "M", "distance_to_the_next_conduction_band_of_its_spin_eV": 0.0, "hole_mass_mₑ": 10, "hole_masses_by_direction_mₑ": {"in the ab plane": 14, "along c": 6.6}, "hole_density_of_states_mass_mₑ": 20, "effective_density_of_valence_states_at_300_K_per_cm3": 2.2e+21, "valence_top_at": "A", "distance_to_the_next_valence_band_of_its_spin_eV": 0.0}, "ground_state": {"method": "r²SCAN", "program": "dft", "energy_above_hull_meV_per_atom": 0, "magnetic_order": "antiferromagnetic"}, "notes_on_the_results": {"notes": ["Two bands of one spin meet at the valence top, to within 5 meV.", "The gap of these bands, 1.61 eV, is well under HSE06's, 3.39, so their edges may be other states than the real ones, or have other shapes.", "The remaining notes are on the crystal's structure and ground state.", "Without a U, the gap in r²SCAN of a compound with moments on an open d shell can be several times too narrow."], "on_the_method": {"known_error": "We have no test on magnets or on bands as narrow as its electrons' and holes', whose masses depend strongly on the functional, and whose real carriers often hop as small polarons."}}, "run_times": {"this_property": ["r²SCAN single point with band energies, 6 runs (18 atoms, 256 k-points, spin-polarised): from 9 s (bands at 1 k-point) to 31 s (bands at 320 k-points) on 16 vCPUs (AMD EPYC), summing to 2.0 min.", "BoltzTraP2, band interpolation and Boltzmann transport (18 atoms, 16 bands, 436 irreducible k-points): 13 s on 4 vCPUs (Intel Xeon).", "Together these used 34 vCPU-minutes."]}}